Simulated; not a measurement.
{"formula": "LaScO3", "space_group": "Pnma", "property": "a U for most anions' p and metals' d shells, and the gap", "method": {"name": "ACBN0, starting from the crystal as relaxed in r²SCAN", "program": "Octopus 16.4; Quantum ESPRESSO 7.5", "run_in": "PBEsol+U by ACBN0", "as_run": ["Octopus calculated a U, less its J, for each shell below, from its own orbitals and occupations by ACBN0, self-consistently in PBEsol, without spin or spin–orbit coupling and with no atom moved."], "by_quantity": ["band gap: PBEsol with ACBN0's U's"], "in_general": "ACBN0 gives most anions' p shells and most metals' filled or filling d shells a U, from their Hartree–Fock energy, self-consistently in PBEsol without spin–orbit coupling. Its orbitals aren't orthogonalised, which can change gaps by 1 eV. A magnet starts from its ground state's order, and its orbitals' states aren't searched. On 67 crystals, four magnetic, our tests missed measured gaps by 0.5 eV on average, and by up to 2.4. Octopus calculates the U's and the bands, and Quantum ESPRESSO checks the gap with the same U's. Our own scripts read the gaps from them."}, "notes": ["Octopus calculated a U, less its J, for each shell below, from its own orbitals and occupations by ACBN0, self-consistently in PBEsol, without spin or spin–orbit coupling and with no atom moved.", "The band edges were sought on the k-mesh, and at the ground state's own edges and nearest valleys."], "values": {"band_gap_by_ACBN0_in_eV": 5.55, "mean_U_of_the_most_electronegative_anion's_p_shell_by_ACBN0_in_eV": 7.7}, "structure": {"cell": {"a": 5.796, "b": 8.097, "c": 5.678}, "sites": [["La", "4c", 0.0438, 0.25, 0.4891], ["Sc", "4a", 0, 0, 0], ["O", "4c", 0.4679, 0.25, 0.598], ["O", "8d", 0.2042, 0.5522, 0.7043]], "relaxed_in": "r²SCAN", "starting_structure": "a measured one from the Crystallography Open Database"}, "notes_on_the_results": {"notes": ["Hubbard U: Sc 3d 0.20, O1 2p 7.66 and O2 2p 7.76 eV. No other shell gets one. A state counts towards a U by its share on that shell, so the U is smaller, often by half, where the shell's band mixes with another.", "Band gap: those U's give 5.55 eV (Quantum ESPRESSO, which checks it, gives 5.58 eV). It is direct. In plain PBEsol, on the same structure, the gap is 3.89 eV."]}, "run_times": {"this_calculation": ["Octopus, PBEsol ACBN0 self-consistent DFT+U ground state with a second run without U (20 atoms, 32 k-points, 34×34×48 real-space grid): 42 min on 16 vCPUs (AMD EPYC)."]}}